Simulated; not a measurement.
{"formula": "CsRuH2F8", "space_group": "C2/m", "property": "magnetic ground state among collinear orders", "method": {"name": "r²SCAN", "program": "dft", "known_error": "On insulators without a U in our tests, it told rightly whether a magnet has a net moment or is an antiferromagnet in 124 of 135, missed measured ordered moments by 0.4 μB on average, and gave an order to 9 of 22 that really have none. Its competing phases and elements may have used any of our builds. Put on one zero, their energies agreed within 0.13 meV per atom in nine of ten, but about one magnetic run in fifty ended in another state."}, "notes": ["The moments are spins alone, and a site's is that within a sphere whose radius is about 0.4 of its atom's shortest bond. That holds only a third to three quarters of a 4d or 5d ion's spin.", "A label such as F3 counts that element's sites, in the structure's order."], "caution": "Some of these results are doubtful; see the notes after them.", "structure": {"cell": {"a": 8.898, "b": 5.536, "c": 8.276, "beta": 103.29}, "sites": [["Cs", "2a", 0, 0, 0], ["Ru", "2c", 0, 0, 0.5], ["H", "4i", 0.2977, 0, 0.751], ["F", "4i", 0.2173, 0, 0.5567], ["F", "4i", 0.3204, 0, 0.8692], ["F", "8j", 0.0009, 0.2338, 0.662]], "relaxed_in": "r²SCAN", "starting_structure": "a calculated one from the Alexandria database"}, "values": {"magnetic_order": "antiferromagnetic", "kind_of_order_is_decided_in_this_method": true, "net_moment_μB_per_formula_unit": 0.0, "site_moments_μB": {"Ru": [1.62, -1.62], "F3": [0.13, -0.13], "F1": [0.09, -0.09]}, "list_of_orders": [{"order": "the ground state's order (spins opposed in half of the Ru–Ru pairs at 5.24 Å and all at 8.28 Å)", "energy_meV_per_magnetic_atom": -1.6}, {"order": "spins opposed in half of the Ru–Ru pairs at 5.24 Å and none at 8.28 Å", "energy_meV_per_magnetic_atom": -1.3}, {"order": "spins opposed in all of the Ru–Ru pairs at 5.24 Å and all at 8.28 Å", "energy_meV_per_magnetic_atom": -1.1}, {"order": "spins opposed in all of the Ru–Ru pairs at 5.24 Å and none at 8.28 Å", "energy_meV_per_magnetic_atom": -0.9}, {"order": "parallel spins", "energy_meV_per_magnetic_atom": 0}]}, "ground_state": {"method": "r²SCAN", "program": "dft", "energy_above_hull_meV_per_atom": 27}, "notes_on_the_results": {"notes": ["By their coarse meshes of k-points, the list's energies can be several meV off.", "The crystal's relaxation began in space group P-1 with 12 atoms in the primitive cell, and ended within 0.03 Å of the higher symmetry of space group C2/m.", "Spins are opposed in half of the Ru–Ru pairs at 5.24 Å and in all at 5.54 Å. The spins form alternating (−1 1 1) layers, 4.3 Å apart.", "This is the lowest state found from 11 collinear starts. The list's distances and energies, per Ru, are from rougher runs with fewer k-points, on the structure relaxed from parallel spins. With the two compared states relaxed and with the full k-points, this state lies 1.6 meV per Ru below parallel spins. The list leaves out further states, from −0.2 up.", "Without a U, the gap in r²SCAN of a compound with moments on an open d shell can be several times too narrow.", "The ground state leaves out spin–orbit coupling, which is strong on Ru, and can change or remove the moments, and with them the order and any gap."]}}